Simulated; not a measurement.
{"formula": "La2Pd4AsP3", "space_group": "P-4m2", "property": "plasma frequency and Fermi velocity", "method": {"name": "r²SCAN", "program": "The DFT code and BoltzTraP2 26.3.1", "known_error": "In our tests on 28 metals, its plasma frequencies missed the measured ones by 13% in the median and were mostly too high, most of all in the magnets Fe and FeSn, at 1.7 and 2.6 times the measured."}, "notes": ["BoltzTraP2 interpolated the bands from 1771 irreducible k-points. The sums over the Fermi surface are at 300 K, without spin–orbit coupling. The plasma frequency is Drude's, unscreened. All electrons are taken to have one mean free path λ, which isn't calculated. Correlations that make electrons heavier are left out."], "values": {"plasma_frequency_eV": 3.91, "rms_fermi_velocity_1e5_m_per_s": 6.01, "resistivity_times_mean_free_path_1e-16_ohm_m2": 19.9, "lowest_plasma_frequency_eV": 2.73, "highest_plasma_frequency_eV": 4.39, "resistivity_times_mean_free_path_along_best_axis_1e-16_ohm_m2": 15.5, "resistivity_times_mean_free_path_along_worst_axis_1e-16_ohm_m2": 46.4}, "structure": {"cell": {"a": 4.373, "c": 9.639}, "sites": [["La", "2g", 0, 0.5, 0.2497], ["Pd", "1a", 0, 0, 0], ["Pd", "1b", 0.5, 0.5, 0], ["Pd", "2g", 0, 0.5, 0.6205], ["As", "1c", 0.5, 0.5, 0.5], ["P", "1d", 0, 0, 0.5], ["P", "2g", 0, 0.5, 0.87]], "relaxed_in": "r²SCAN", "starting_structure": "a calculated one from the Alexandria database"}, "ground_state": {"method": "r²SCAN", "program": "dft", "energy_above_hull_meV_per_atom": 45, "magnetic_order": "none"}, "notes_on_the_results": {"notes": ["The plasma frequency is 4.39 eV in the ab plane and 2.73 along c, with a root mean square of 3.91. On their own k-mesh, these sums have 0.30 states per eV and atom at the Fermi level.", "The resistivity times λ is 15.5 × 10⁻¹⁶ Ω m² in the ab plane and 46.4 along c, with a harmonic mean of 19.9."]}, "run_times": {"this_property": ["r²SCAN single point with band energies (10 atoms, 256 k-points, bands at 50 k-points): 27 s on 4 vCPUs (AMD EPYC).", "r²SCAN single point with band energies, 9 runs (10 atoms, 256 k-points): from 15 s (bands at 126 k-points) to 34 s (bands at 886 k-points) on 16 vCPUs (AMD EPYC), summing to 4.2 min.", "BoltzTraP2, band interpolation and Boltzmann transport, 5 runs (10 atoms, 7 bands): from 3 s (50 irreducible k-points) to 35 s (1,771 irreducible k-points) on 4 vCPUs, summing to 58 s.", "Together these used 72 vCPU-minutes."]}}